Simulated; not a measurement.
{"formula": "Y4Fe4Al", "space_group": "C2/m", "property": "altermagnetism and spin splitting", "method": {"name": "r²SCAN", "program": "dft", "known_error": "Its classing of a given order agreed with a second analysis for all 137 antiferromagnets in our tests, so it is as sure as the calculated order and structure."}, "notes": ["These values belong to the calculated collinear order, which may well not be the real one, and another order would have others.", "The remaining notes are on the crystal's structure and ground state.", "r²SCAN puts the magnetic metals Cr, Fe and Co too low in energy beside many of their compounds, so one that has been made can seem unstable, most of all where that element is among its competing phases.", "r²SCAN can give a metal moments that are too large, or that the real one lacks, and can choose the wrong order."], "structure": {"cell": {"a": 10.561, "b": 4.217, "c": 9.021, "beta": 110.01}, "sites": [["Y", "4i", 0.112, 0, 0.3814], ["Y", "4i", 0.2377, 0, 0.8406], ["Fe", "4i", 0.4102, 0, 0.3809], ["Fe", "4i", 0.4693, 0, 0.1398], ["Al", "2a", 0, 0, 0]], "relaxed_in": "r²SCAN", "starting_structure": "a calculated one from the Open Quantum Materials Database"}, "values": {"is_altermagnet": false, "largest_spin_moment_within_a_sphere_μB": 2.58}, "ground_state": {"method": "r²SCAN", "program": "dft", "energy_above_hull_meV_per_atom": 124, "magnetic_order": "antiferromagnetic"}, "notes_on_the_results": {"notes": ["In the calculated order, spins are parallel out to 4.82 Å, and opposed in half of the Fe1–Fe2 pairs at 4.89 Å and in all of the Fe2–Fe2 pairs at 4.93 Å. An element's sites are numbered as they come in the structure. The real crystal's pattern can be another.", "It isn't an altermagnet, since a translation takes one spin's atoms to the other's, which makes the two spins' bands the same at every k-point. None of the orders that were searched is one."]}}